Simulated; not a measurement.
{"formula": "Li3Tl3CrBr8", "space_group": "C2/m", "property": "refractive index and optical absorption", "method": {"name": "r²SCAN+U+rVV10 by independent particles, moved to HSE06's gap, without excitons, local fields, phonons or spin–orbit coupling", "program": "dft", "known_error": "We have no test on magnets, and in our tests on 54 other crystals with direct gaps over 1.2 eV, it missed the refractive index measured below the gap by 3% on average."}, "notes": ["In a magnet one shift for all transitions is crude, and those within an ion's own shell, which colour many such crystals, are missing. If p, d or f levels of Tl form a band edge, spin–orbit coupling mixes them, which can brighten a weak or forbidden transition, though not one that parity forbids, and can shrink the spread between polarisations.", "The onsets share the error of HSE06's gap. In our tests on 44 magnetic insulators of 3d metals, HSE06 missed the measured gap, mostly an edge of absorption, by 0.7 eV on average, and was usually too wide.", "Coordinates of k are in the reciprocal axes of the conventional cell.", "The remaining notes are on the crystal's structure and ground state.", "In our tests on five chlorides and bromides, the gap in r²SCAN with a U was up to 1.5 eV too narrow.", "r²SCAN+U+rVV10 can choose the wrong magnetic order, or give one to a crystal that really has none.", "With a U, an order of the d orbitals can distort a crystal far more than it really does."], "caution": "The crystal's structure or ground state is in some doubt; see the notes after the results.", "structure": {"cell": {"a": 14.031, "b": 7.847, "c": 8.962, "beta": 121.69}, "sites": [["Li", "2a", 0, 0, 0], ["Li", "4e", 0.25, 0.25, 0], ["Tl", "2d", 0, 0.5, 0.5], ["Tl", "4f", 0.25, 0.25, 0.5], ["Cr", "2b", 0, 0.5, 0], ["Br", "4i", 0.2324, 0, 0.1949], ["Br", "4i", 0.2503, 0, 0.7899], ["Br", "8j", 0.0156, 0.2626, 0.8134]], "relaxed_in": "r²SCAN+U+rVV10 (U = 1 eV on Cr)", "starting_structure": "a calculated one from the Alexandria database"}, "values": {"refractive_index_at_long_wavelengths": 2.0, "electronic_permittivity": 4.01, "refractive_index_at_589_nm": 2.09, "refractive_index_at_589_nm_by_polarisation": {"along b": 2.04, "at 11° from a": 2.07, "at 21° from c": 2.16}, "birefringence_at_long_wavelengths": 0.11, "birefringence_at_589_nm": 0.118, "abbe_number": null, "onset_of_direct_absorption_at_1_per_μm_eV": 2.27, "onset_above_band_gap_eV": 0.02, "onset_of_direct_absorption_at_10_per_μm_eV": 4.63, "direct_absorption_at_589_nm_per_μm": 0, "efficiency_of_an_ideal_solar_cell_0.5_μm_thick_by_direct_absorption_percent": 8.0}, "ground_state": {"method": "r²SCAN+U+rVV10", "program": "dft", "energy_above_hull_meV_per_atom": 49, "magnetic_order": "ferromagnetic", "kind_of_order_is_decided_in_this_method": false}, "notes_on_the_results": {"notes": ["Every transition is moved up by 0.96 eV, which makes the least direct gap 2.25 eV, as in HSE06. That is also its band gap.", "The transition across r²SCAN+U+rVV10's least direct gap, at a point near k = (0, 0.45, 0.5), is weak: its Kane energy 2|p|²/m is 0.13 eV, as a mean over polarisations. The first transition at that point whose mean Kane energy is 1 eV or more lies 2.69 eV higher.", "Some polarisation reaches 1 per μm at 2.25 eV, and at 2.37 eV all of them do, a spread of 0.12 eV. The first polarisation lies at 18° from a and the last perpendicular to the ab plane, 71° apart.", "Up to 9 eV, the mean ε₂, smoothed by 0.1 eV, has peaks of 0.28 at 2.4 eV and 5.9 at 6.8 eV.", "The mean index doesn't rise from 656 nm to 486, where it is 2.06 and 2.05, so it has no Abbe number.", "Sunlight (AM1.5G) offers 9.8 mA/cm² above the band gap of 2.25 eV, of which a film 500 nm thick on a mirror, with no reflection at its front, absorbs 4.5. With only the radiative loss of a perfect absorber with that gap, a film's efficiency would be 8.0%.", "The remaining notes are on the crystal's structure and ground state.", "The crystal's relaxation began in space group R-3m with 15 atoms in the primitive cell, and didn't keep that symmetry.", "The magnetic order is undecided, since the lowest states are too close to rank with confidence.", "The gap depends on the order: in r²SCAN+U+rVV10 and on the same k-points, another state, with opposed spins and no net moment, has a gap that is 0.09 eV wider."]}, "run_times": {"this_property": ["HSE06 single point with band energies (15 atoms, 3×3×3 k-mesh, bands at 7 k-points, spin-polarised): 58 s on 16 vCPUs (Intel Xeon).", "r²SCAN+U+rVV10 single point with independent-particle optics (15 atoms, 128 k-points, 141 bands, k·p interpolation between the k-points, spin-polarised): 34 s on 16 vCPUs (AMD EPYC).", "r²SCAN+U+rVV10 single point with independent-particle optics (15 atoms, 128 k-points, 1 k-point for the optics, 29 empty bands, spin-polarised): 60 s on 16 vCPUs (Intel Xeon).", "Together these used 41 vCPU-minutes."]}}